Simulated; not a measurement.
{"formula": "YPdPtIn", "space_group": "P-3m1", "property": "optical response and colour of a metal", "method": {"name": "r²SCAN", "program": "dft", "known_error": "In our tests on 21 metals, its reflectance near 633 nm missed the measured one by 4 percentage points in the median, but by 19 to 28 in copper, TiN and AuAl₂, and in an earlier test by 38 in VN."}, "notes": ["The spectrum is that of independent particles, without local fields or spin–orbit coupling. The free electrons' damping isn't calculated, but taken as 0.1 eV. The transitions between bands are smeared by 0.1 eV, and their lifetimes, which would smooth peaks and dips, are left out.", "A reflectance is a flat surface's at normal incidence, and the colour is that of its mirror reflection in daylight. They and ε are means over polarisations. The film is free-standing and has that mean ε, and the sunlight is AM1.5G. The sphere is far smaller than the wavelength, and a value for a range is a mean over photon energy.", "The lowest plasmon is taken as the first energy at which ε₁ rises through zero with an ε₂ under 2, or under 5 if that zero is sharp. The strongest peak of energy loss can lie far higher. Over 8 eV ε₁ often grazes zero, so the plasmon can be many eV wide, and another zero could have counted. Its energy hasn't been tested against measurement."], "values": {"unscreened_plasma_energy_of_free_electrons_eV": 4.77, "least_unscreened_plasma_energy_over_polarisations_eV": 3.64, "polarisation_of_plasmon_and_onset": "across c", "lowest_plasmon_eV": 12.04, "interband_onset_eV": null, "reflectance_percent": {"450 nm": 42, "550 nm": 45, "633 nm": 55, "650 nm": 57}, "permittivity_at_633_nm": {"ε1": -3.8, "ε2": 11}, "interband_ε2": {"0.5 eV": 90, "0.75 eV": 47, "1 eV": 27, "1.25 eV": 18, "1.5 eV": 12, "2 eV": 10, "3 eV": 8.6, "5 eV": 7.9}, "plasmonic_quality_−ε1/ε2_at_633_nm": 0.36, "colour_CIELAB": {"L*": 74, "a*": 3, "b*": 6, "C*": 7}, "sunlight_absorbed_by_an_opaque_piece_percent": 38, "daylight_through_a_10_nm_film_percent": 39, "width_of_hyperbolic_range_eV": 0.0, "absorption_of_a_small_sphere_in_water_um2_per_um3": {"400 to 700 nm": 25, "700 to 1350 nm": 5.7}, "mean_interband_ε2_from_800_to_2500_nm": 34}, "structure": {"cell": {"a": 4.558, "c": 8.99}, "sites": [["Y", "2d", "1/3", "2/3", 0.2447], ["Pd", "2d", "1/3", "2/3", 0.5835], ["Pt", "2d", "1/3", "2/3", 0.9061], ["In", "1a", 0, 0, 0], ["In", "1b", 0, 0, 0.5]], "relaxed_in": "r²SCAN", "starting_structure": "a calculated one from the Open Quantum Materials Database"}, "ground_state": {"method": "r²SCAN", "program": "dft", "energy_above_hull_meV_per_atom": 7, "magnetic_order": "none"}, "notes_on_the_results": {"notes": ["The free electrons' plasma energy is 4.77 eV (5.2 across c and 3.6 along c). The plasmon is given for light polarised across c, where the crystal conducts best. That polarisation's ε₁ first rises through zero at 2.94 eV, but with an ε₂ of 8.3 that is too damped to count as a plasmon. The lowest zero that is sharp, or has little loss, is the plasmon at 12.04 eV.", "For light polarised across c, the ε₂ of the transitions between bands is already over 1 at 0.3 eV, the lowest energy that is looked at, so no onset is given. A clear window, in which it stays under 1 just above the plasmon, is looked for only where the plasmon lies under 5 eV.", "At 633 nm, by axis, ε is −5.7 + 8.0i across c and 0.10 + 16i along c. Depending on the polarisation, it reflects 58% across c and 50% along c, a contrast of 8 points.", "The absorption of a small sphere of it in water has no strong, clear peak between 0.5 and 5 eV, but rises to 53 μm² per μm³ by 5 eV. The sphere's plasmon needs ε₁ near −3.5 and a small ε₂.", "From 6.38 eV to 7.41 eV, ε₁ is negative for one polarisation and positive for another, and that is the widest of several such stretches. But to count as hyperbolic it has to be larger in size than ε₂ in both, and no such range is 0.05 eV wide. Within that stretch it comes nearest at 7.11 eV, where ε is −0.65 + 4.8i across c and 0.77 + 5.6i along c.", "The remaining notes are on the crystal's structure and ground state.", "The crystal lies 7 meV per atom above another structure of this formula, one from OQMD in space group P6_3mc."]}, "run_times": {"this_property": ["r²SCAN single point with independent-particle optics (8 atoms, 450 k-points, 139 bands, k·p interpolation between the k-points): 1.8 min on 4 vCPUs (AMD EPYC)."]}}